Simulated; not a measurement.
{"formula": "C9H10N4O2", "space_group": "P-1", "property": "band gap under pressure", "method": {"name": "r²SCAN+rVV10, from cells of slightly less and more volume with the shape and atoms relaxed, at 0 K", "program": "dft", "known_error": "In our tests of r²SCAN on nine mostly stiff crystals without moments, the gap's dE/d ln V was on average 1.0 eV from the measured one and its dE/dP 7 meV per GPa, though a soft crystal's error per GPa can be many times that."}, "notes": ["Its molecules, chains or layers are only weakly bound to one another, so the modulus, and any slope per GPa, is rough.", "The remaining notes are on the crystal's structure and ground state.", "In a crystal of molecules, the gap in r²SCAN+rVV10 was typically 35 to 45% narrower than by G₀W₀ in our tests."], "structure": {"cell": {"a": 4.463, "b": 10.051, "c": 11.313, "alpha": 107.52, "beta": 100.91, "gamma": 100.73}, "sites": [["C", "2i", 0.0085, 0.3523, 0.1229], ["C", "2i", 0.1191, 0.3563, 0.0148], ["C", "2i", 0.1631, 0.464, 0.2456], ["C", "2i", 0.1809, 0.6404, 0.66], ["C", "2i", 0.1934, 0.1974, 0.6282], ["C", "2i", 0.2448, 0.7569, 0.8866], ["C", "2i", 0.3414, 0.7517, 0.776], ["C", "2i", 0.3551, 0.1074, 0.6931], ["C", "2i", 0.4273, 0.318, 0.6137], ["H", "2i", 0.0358, 0.2429, 0.6825], ["H", "2i", 0.0468, 0.1295, 0.532], ["H", "2i", 0.182, 0.0271, 0.7091], ["H", "2i", 0.2551, 0.6351, 0.5732], ["H", "2i", 0.3105, 0.3684, 0.5515], ["H", "2i", 0.3635, 0.8435, 0.977], ["H", "2i", 0.398, 0.7249, 0.4309], ["H", "2i", 0.5173, 0.1749, 0.7863], ["H", "2i", 0.4932, 0.0516, 0.6343], ["H", "2i", 0.495, 0.5765, 0.1849], ["O", "2i", 0.2643, 0.0388, 0.1193], ["O", "2i", 0.2985, 0.1585, 0.3184], ["N", "2i", 0.0641, 0.463, 0.3511], ["N", "2i", 0.2236, 0.3673, 0.931], ["N", "2i", 0.391, 0.1411, 0.2201], ["N", "2i", 0.4085, 0.5713, 0.2609]], "relaxed_in": "r²SCAN+rVV10", "starting_structure": "a measured one from the Crystallography Open Database"}, "values": {"gap_slope_with_pressure_meV_per_GPa": -141, "gap_slope_with_log_volume_eV": 1.81, "least_direct_gap_slope_with_log_volume_eV": 1.81, "hydrostatic_bulk_modulus_GPa": 12.8}, "ground_state": {"method": "r²SCAN+rVV10", "program": "dft", "energy_above_hull_meV_per_atom": 335, "band_gap_eV": 2.29, "magnetic_order": "none"}, "notes_on_the_results": {"notes": ["With 2% less and more volume (steps of 0.02 in ln V), and the shape and atoms relaxed, the pressure changes by +0.27 and −0.24 GPa, which is a bulk modulus of 12.8 GPa. Each 1% of volume changes a by 0.60%, b by 0.22% and c by 0.12%, and the angles too.", "The r²SCAN+rVV10 gap changes by −37 meV when squeezed and by +36 meV when stretched, so dE/d ln V is 1.81 eV and dE/dP is −141.4 meV per GPa.", "The gap stays direct, so the least direct gap has nearly the same slope."]}, "run_times": {"this_property": ["r²SCAN+rVV10 relaxation in a fixed cell, 11 runs (50 atoms, 108 k-points): from 26 s (5 steps) to 3.1 min (8 steps) on 16 vCPUs, summing to 15 min.", "r²SCAN+rVV10 single point with band energies, 3 runs (50 atoms, 24 k-points, bands at 47 k-points): 8 to 10 s each on 16 vCPUs (AMD EPYC), summing to 27 s.", "Together these used 4.1 vCPU-hours."]}}